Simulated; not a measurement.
{"step": "CH3N(CH)NH2* → CH3NCH* + NH2*", "face": "Co(0001)", "about": "Part of a network of reactions for the thermal atomic layer deposition of Co on itself. The slab was cut from the crystal at rev-vdW-DF2's lattice (a = 2.478, c = 4.003 Å), and is 6.0 Å thick, with its lowest 50% of atoms held. It's a magnet in rev-vdW-DF2, with up to 1.7 μB on an atom, and the learned potentials that proposed its structures take no spin. In rev-vdW-DF2's tests of this slab with Cl, CO and an adatom, a finer k-mesh than the energies' moved an energy of adsorption by up to 0.02 eV (1.2%), a wider cell (where the site was the same) by 0.01 eV (0.7%), and more held layers by 0.02 eV (0.9%), where the percentages are of those energies' mean size. r²SCAN+rVV10 makes the clean slab a stronger magnet than rev-vdW-DF2 does (1.80 μB an atom against 1.67), and can stand apart on it: counted from CH₄ and H₂, it puts a C atom 0.67 eV higher, against at most 0.13 on the pure metals without spin.", "method": "Plane-wave PAW DFT in our DFT code. rev-vdW-DF2 made the structures and vibrations, from starts that learned potentials proposed, and r²SCAN+rVV10, optB88-vdW and RPBE are single points on those structures. optB88-vdW is close kin to rev-vdW-DF2, so their agreement shows little, and RPBE has no dispersion, so it binds large fragments too weakly. A star marks what is adsorbed. Each fragment is alone in its cell on a clean face, where a film that grows is crowded and rough. Energies are electronic, with no zero-point energy unless they say so. The slab is Co64, with its lowest 32 atoms held, in a cell of 0.85 nm² by 22.5 Å, with a dipole correction. Its k-mesh is 2×2 shifted for structures and 3×3 shifted for energies, which are extrapolated from a Gaussian smearing of 0.2 eV. Each energy had a search for lower electronic states. rev-vdW-DF2's also tested for a magnet, and the other methods have spin only where it found one. Wavenumbers are with the slab held still, so by the reduced mass the stretch of a bond to one of its atoms is too low, by up to about half where that atom is much the lighter. Reactants and products are each at their lowest found, and apart, from runs that aren't among those timed here. Atoms count as bonded within 1.22 times the sum of their covalent radii plus 0.1 Å, and hollows of different stacking aren't told apart.", "search": "The learned potential PET-MAD began 18 scans and 40 guesses with the bonds half made, and refined the lowest, which it also tried at 24 other places. Another learned potential climbed from 32 copies of the lowest tops. DFT tried 1 of the lowest paths, and a lower one may exist. Moves between sites and conformers are taken to be faster than the step. One calculator jumped between all these structures, which is the likely cause of any warning on its trajectory's energy.", "known_errors": ["Against 15 barriers of small molecules on Ru, Rh, Ir and NiAl, derived from measurements (three are those of functionals that match molecular beams, one of them RPBE), the mean absolute error was 0.41 eV (46% of the mean size) in rev-vdW-DF2, 0.50 (55%) in r²SCAN+rVV10, 0.35 (39%) in optB88-vdW and 0.16 (18%) in RPBE. On average rev-vdW-DF2 put the 7 from the gas 0.56 eV (77%) too low, the 5 splittings on the surface 0.29 eV (31%) too low and the 3 recombinations 0.28 eV (22%) too high. In rev-vdW-DF2, 29 differences between them of over 0.2 eV (0.87 on average) were 58% off, and 86% had the right sign. So rev-vdW-DF2 missed our pass mark (0.2 eV and 25%, with differences under 50% off and 85% right in sign). RPBE met it. Trends between faces are barely tested. No measured case had a halogen, a precursor or a large ligand, or was on Mo or a silicide.", "A random 162 steps were searched again on PET-MAD alone, about three times as hard and from another seed. In rev-vdW-DF2 its top was over 0.1 eV lower (about 14% of a typical barrier) in 24, and that much higher in 11. Only 10 of the lower ones were converged saddles that lead to the products, and those were at most 0.5 eV lower.", "As a test of the program alone, VASP made r²SCAN+rVV10 single points on the same structures for 1099 steps of smaller fragments without spin. Its barriers differed from our DFT code's by a mean 0.004 eV (0.6% of their mean size), and by at most 0.03."], "outcome": "The top is a saddle that was converged on DFT's forces, with a negative curvature along its mode. DFT relaxations from its two sides gave the structures before and after it. Those could stop at 0.05 eV/Å, so either may be a shelf and no true minimum.", "top_above_the_reactants_eV": {"rev-vdW-DF2": 0.43, "r²SCAN+rVV10": 0.62, "optB88-vdW": 0.34, "RPBE": 0.4, "range": "0.28 eV, 63% of their mean size (0.28 eV without RPBE)"}, "reaction_energy_eV": {"rev-vdW-DF2": -1.55, "r²SCAN+rVV10": -1.66, "optB88-vdW": -1.62, "RPBE": -1.59, "range": "0.11 eV, 7% of their mean size (0.11 eV without RPBE)", "signs": "agree"}, "rates": {"about": "By transition-state theory, at kT/h over the highest in free energy of the top and the two sides, with no tunnelling, diffusion or count of equivalent paths. Where two fragments meet, a constant is per site, and is to be multiplied by both coverages. The adsorbate's atoms vibrate harmonically on a rigid slab, with imaginary modes and those under 50 cm⁻¹ raised to that, which understates the entropy of what is loosely bound.", "°C": [200, 300, 400], "forward": {"rev-vdW-DF2_zero_point_change_to_the_top_eV": -0.09, "rev-vdW-DF2_prefactor_over_the_top_at_300_°C_per_s": "1.2e+13", "log10_rate_constant_per_s": {"rev-vdW-DF2": [9.4, 10.1, 10.6], "r²SCAN+rVV10": [7.4, 8.4, 9.2], "optB88-vdW": [10.3, 10.8, 11.2], "RPBE": [9.7, 10.4, 10.9], "range": [2.9, 2.4, 2.0], "range_without_RPBE": [2.9, 2.4, 2.0]}}, "backward": {"rev-vdW-DF2_zero_point_change_to_the_top_eV": -0.02, "rev-vdW-DF2_prefactor_over_the_top_at_300_°C_per_s": "2.6e+12", "log10_rate_constant_per_s": {"rev-vdW-DF2": [-8.6, -4.9, -2.3], "r²SCAN+rVV10": [-11.7, -7.5, -4.5], "optB88-vdW": [-8.3, -4.7, -2.2], "RPBE": [-8.6, -5.0, -2.4], "range": [3.4, 2.8, 2.3], "range_without_RPBE": [3.4, 2.8, 2.3]}}}, "in_rev-vdW-DF2": {"apart": {"CH3N(CH)NH2*": "C to 3 Co; N to 1 Co (×2)", "CH3NCH*": "C to 2 Co; N to 2 Co", "NH2*": "N to 2 Co"}, "along_the_path": {"before": {"eV_against_the_top_on_the_structures_mesh": -0.4, "parting_N3–N8_Å": 1.45, "bonded": "C to 3 Co; N to 1 Co (×2)"}, "top": {"eV_against_the_top_on_the_structures_mesh": 0.0, "parting_N3–N8_Å": 1.87, "bonded": "C to 2 Co; N to 1 Co (×2)"}, "after": {"eV_against_the_top_on_the_structures_mesh": -1.84, "parting_N3–N8_Å": 4.38, "bonded": "C to 2 Co; N to 2 Co (×2)"}}, "at_the_top": {"bonds_to_the_slab_Å": {"C1–Co(s)": [1.95, 2.0], "N3–Co(s)": [1.94], "N8–Co(s)": [1.95]}, "own_bonds_Å": {"C1–N3": 1.39, "N3–C4": 1.47}, "bader_charge_e": -0.54, "bader_charges_e": {"C1": 0.01, "N3": -0.85, "C4": 0.32, "N8": -0.82}, "work_function_eV": {"clean": 5.21, "with_it": 3.88}, "d_band_centre_of_the_bonded_atoms_when_clean_eV": -1.39, "moment_of_the_cell_μB": {"clean": 106.89, "with_it": 105.31}, "largest_move_of_a_slab_atom_Å": 0.13, "wavenumbers_cm-1": "450i 117 123 161 218 241 282 358 410 429 547 585 609 792 855 878 1064 1086 1134 1203 1377 1419 1431 1449 2886 2916 2993 3025 3272 3393", "structure_Å": "C1 0.00 0.00 1.57; H2 -0.54 -0.42 2.44; N3 1.12 0.76 1.88; C4 1.86 0.49 3.11; H5 2.68 1.21 3.23; H6 1.19 0.53 3.99; H7 2.30 -0.52 3.04; N8 0.59 2.55 2.01; H9 1.31 3.02 2.58; H10 -0.27 2.46 2.57; Co(s) 0.42 -1.28 0.10; Co(s) -0.88 0.79 0.02; Co(s) 1.72 0.84 0.03; Co(s) 0.43 3.01 0.13"}}, "run_times": ["a search for a fragment's poses with the learned potential PET-MAD (74 atoms): 413 s on 16 vCPUs (Intel Xeon).", "a search for a step's saddles with the learned potential PET-MAD (74 atoms): 1,130 s on 16 vCPUs (AMD EPYC).", "rev-vdW-DF2 search for a saddle and its ends in our DFT code, with the learned potential PET-MAD choosing the steps (74 atoms): 635 s on 16 vCPUs (AMD EPYC).", "rev-vdW-DF2 relaxation of a slab in our DFT code (64 atoms): 82 s on 16 vCPUs (Intel Xeon).", "rev-vdW-DF2 single point on a slab in our DFT code, with a search for lower electronic states, 3 runs (64 to 74 atoms): 138 to 294 s each on 16 vCPUs (AMD EPYC, Intel Xeon).", "r²SCAN+rVV10 single point on a slab in our DFT code, with a search for lower electronic states, 2 runs (64 to 74 atoms): 241 to 692 s each on 16 vCPUs (AMD EPYC, Intel Xeon).", "optB88-vdW single point on a slab in our DFT code, with a search for lower electronic states, 2 runs (64 to 74 atoms): 165 to 277 s each on 16 vCPUs (AMD EPYC, Intel Xeon).", "RPBE single point on a slab in our DFT code, with a search for lower electronic states, 2 runs (64 to 74 atoms): 124 to 293 s each on 16 vCPUs (AMD EPYC, Intel Xeon).", "searches for saddles and their ends with a learned potential, and not DFT (74 atoms): 15 s on one shared H100.", "rev-vdW-DF2 force constants of an adsorbate by finite differences in our DFT code, 2 runs (74 atoms): 424 to 569 s each on 16 vCPUs (AMD EPYC)."]}